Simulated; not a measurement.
{"formula": "BaNb2O3(PO4)2", "space_group": "R-3m", "property": "electric field gradients and quadrupole couplings", "method": {"name": "r²SCAN", "program": "dft", "known_error": "In our tests on 74 crystals, 83 quadrupole couplings of various elements lay typically 10% from the measured ones, and within 25% four times in five, though small ones can be far off."}, "notes": ["The gradients are for atoms at rest. Vzz is the tensor's principal value of largest size. A coupling is the size of eQVzz/h, for the isotope's tabulated quadrupole moment Q (Stone, IAEA, INDC(NDS)-0833, 2021). A site's number counts its element's sites in the structure's order.", "The remaining notes are on the crystal's structure and ground state.", "The gap in r²SCAN is typically 20 to 30% too narrow, by our tests."], "structure": {"cell": {"a": 5.296, "c": 29.096}, "sites": [["Ba", "3a", 0, 0, 0], ["Nb", "6c", 0, 0, 0.129], ["P", "6c", 0, 0, 0.3994], ["O", "6c", 0, 0, 0.3477], ["O", "9d", 0.5, 0, 0.5], ["O", "18h", 0.1585, 0.8415, 0.582]], "relaxed_in": "r²SCAN", "starting_structure": "a calculated one, made by putting other elements into a structure from the Materials Project or the Crystallography Open Database and relaxing it with the learned potential PET-OMat"}, "values": {"sites": {"Ba": {"Vzz_1e21_V_per_m2": -2.06, "asymmetry": 0.0, "isotope": "137Ba", "quadrupole_coupling_size_MHz": 11.8, "highest_NQR_line_MHz": 5.88}, "Nb": {"Vzz_1e21_V_per_m2": -2.84, "asymmetry": 0.0, "Vzz_axis": "along c", "isotope": "93Nb", "quadrupole_coupling_size_MHz": 22.0, "highest_NQR_line_MHz": 3.67}, "P": {"Vzz_1e21_V_per_m2": -3.6, "asymmetry": 0.0}, "O1": {"Vzz_1e21_V_per_m2": 7.48, "asymmetry": 0.0, "isotope": "17O", "quadrupole_coupling_size_MHz": 4.63, "highest_NQR_line_MHz": 1.39}, "O2": {"Vzz_1e21_V_per_m2": 1.5, "asymmetry": 0.4, "isotope": "17O", "quadrupole_coupling_size_MHz": 0.927, "highest_NQR_line_MHz": 0.27}, "O3": {"Vzz_1e21_V_per_m2": 9.57, "asymmetry": 0.14, "isotope": "17O", "quadrupole_coupling_size_MHz": 5.92, "highest_NQR_line_MHz": 1.77}}}, "ground_state": {"method": "r²SCAN", "program": "dft", "energy_above_hull_meV_per_atom": 4, "magnetic_order": "none"}, "notes_on_the_results": {"notes": ["By Löwdin's projections, Nb's d orbitals hold 2.93 electrons, and dxy + dx²−y² − (dxz + dyz)/2 − dz² is −0.01, with z along the axis of Vzz. These counts move charge from anions to cations, so they compare only between sites with like neighbours, and to about 0.03 electron. A positive imbalance makes Vzz more positive, but uneven p orbitals, which aren't counted, often outweigh it."]}, "run_times": {"this_property": ["r²SCAN single point with electric field gradients (16 atoms, 196 k-points): 8 s on 4 vCPUs (AMD EPYC).", "r²SCAN single point (16 atoms, 196 k-points): 17 s on 4 vCPUs (AMD EPYC).", "Together these used 1.7 vCPU-minutes."]}}